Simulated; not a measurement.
{"formula": "C8H10KNO6S", "space_group": "P-1", "property": "relaxed structure and formation energy", "method": {"name": "r²SCAN+rVV10", "program": "dft", "known_error": "On molecular and organic crystals with hydrogen in our tests, none with a Hubbard U, it put 14 formation energies 0.1 eV per atom below their measured enthalpies, and made volumes 5% too small, on average. Its competing phases and elements may have used one too. Put on one zero, their energies agreed within 0.13 meV per atom in nine of ten, but about one magnetic run in fifty ended in another state."}, "notes": ["The hull is built from a list of measured and predicted phases of these elements, in the same method. Most of those were relaxed by a learned potential and then loosely by DFT, which in a few left the potential's cell as it was.", "The formation energy leaves out zero-point energy, which matters with so much hydrogen, and in our tests those of compounds rich in N–H bonds lay 0.06 to 0.19 eV per atom below their measured enthalpies.", "An organic compound can lie far above the hull and still keep, since its bonds change only over high barriers.", "The groups are judged by their atoms' distances, and leave out bonds to metals.", "A label such as C1 counts that element's sites, in the structure's order.", "The formation energy is relative to bcc K, graphite, O₂ molecules, N₂ molecules, H₂ molecules and orthorhombic S₈.", "Our list of phases has no other structure of this formula, so none was compared.", "The gap in r²SCAN+rVV10 is typically 20 to 30% too narrow, by our tests."], "structure": {"cell": {"a": 6.724, "b": 6.882, "c": 12.021, "alpha": 88.08, "beta": 81.43, "gamma": 78.88}, "sites": [["K", "2i", 0.2042, 0.2073, 0.0529], ["C", "2i", 0.1007, 0.6392, 0.3375], ["C", "2i", 0.1075, 0.7026, 0.4448], ["C", "2i", 0.2792, 0.6059, 0.2605], ["C", "2i", 0.2925, 0.7319, 0.4755], ["C", "2i", 0.3809, 0.8878, 0.7589], ["C", "2i", 0.4399, 0.8317, 0.6372], ["C", "2i", 0.4639, 0.633, 0.2895], ["C", "2i", 0.4715, 0.6954, 0.3972], ["O", "2i", 0.0429, 0.8433, 0.1031], ["O", "2i", 0.1133, 0.1249, 0.2794], ["O", "2i", 0.2095, 0.591, 0.9636], ["O", "2i", 0.2729, 0.5383, 0.1532], ["O", "2i", 0.3809, 0.1853, 0.4101], ["O", "2i", 0.4065, 0.8064, 0.0408], ["N", "2i", 0.285, 0.7967, 0.5854], ["H", "2i", 0.0316, 0.2705, 0.4949], ["H", "2i", 0.0411, 0.3851, 0.6873], ["H", "2i", 0.1276, -0.0166, 0.2709], ["H", "2i", 0.1429, 0.8184, 0.6333], ["H", "2i", 0.216, 0.1419, 0.3281], ["H", "2i", 0.2172, 0.9402, 0.7823], ["H", "2i", 0.4263, 0.7573, 0.8102], ["H", "2i", 0.3862, 0.2828, 0.5787], ["H", "2i", 0.3996, 0.3957, 0.7728], ["H", "2i", 0.4637, 1.0012, 0.7779], ["S", "2i", 0.2306, 0.7097, 0.0567]], "relaxed_in": "r²SCAN+rVV10", "before_relaxation": {"source": "a measured one from the Crystallography Open Database", "space_group": "P-1", "cell": {"a": 6.799, "b": 6.986, "c": 12.169, "alpha": 89.06, "beta": 81.38, "gamma": 79.65}, "sites": [["K", "2i", 0.2063, 0.2123, 0.0494], ["C", "2i", 0.1016, 0.6438, 0.3347], ["C", "2i", 0.1096, 0.7034, 0.4419], ["C", "2i", 0.278, 0.6119, 0.2587], ["C", "2i", 0.2929, 0.7295, 0.4732], ["C", "2i", 0.3778, 0.8878, 0.7559], ["C", "2i", 0.4397, 0.828, 0.635], ["C", "2i", 0.461, 0.6351, 0.2881], ["C", "2i", 0.4702, 0.6937, 0.3957], ["O", "2i", 0.0466, 0.8441, 0.104], ["O", "2i", 0.1113, 0.133, 0.2769], ["O", "2i", 0.2084, 0.5962, 0.9653], ["O", "2i", 0.2708, 0.5464, 0.1506], ["O", "2i", 0.3837, 0.1884, 0.4105], ["O", "2i", 0.4042, 0.8089, 0.0425], ["N", "2i", 0.2865, 0.792, 0.5836], ["H", "2i", 0.0105, 0.2733, 0.5055], ["H", "2i", 0.0227, 0.3748, 0.6863], ["H", "2i", 0.115, 0.015, 0.265], ["H", "2i", 0.173, 0.811, 0.623], ["H", "2i", 0.2058, 0.1517, 0.3103], ["H", "2i", 0.2349, 0.9494, 0.7683], ["H", "2i", 0.3979, 0.7725, 0.8027], ["H", "2i", 0.4043, 0.2906, 0.5836], ["H", "2i", 0.4197, 0.389, 0.7651], ["H", "2i", 0.4605, 0.9801, 0.775], ["S", "2i", 0.2305, 0.7129, 0.0578]]}}, "values": {"formation_energy_eV_per_atom": -0.638, "energy_above_hull_meV_per_atom": 157, "cohesive_energy_eV_per_atom": 4.75, "band_gap_eV": 3.86, "gap_is_direct": false, "least_direct_gap_eV": 3.93, "density_g_per_cm3": 1.77, "volume_Å3_per_atom": 9.99, "magnetic_order": "none", "covalent_groups_of_non_metals_per_formula_unit": {"C8H8NO5S": 1, "H2O": 1}, "dimensions_of_bonding": 2, "is_polar": false, "nearest_neighbours_Å": {"O–H": 0.97, "N–H": 1.03, "C–H": 1.08, "C–O": 1.24, "C–N": 1.35, "C–C": 1.39, "O–S": 1.45, "K–O": 2.68}, "neighbours": {"K": "8 O at 2.68 to 2.93 Å", "C1, C2, C7 and C8": "1 H at 1.08 Å and 2 C at 1.39 to 1.40 Å (C–C–C 119 to 120°)", "C3": "2 C at 1.39 Å and 1 O at 1.39 Å", "C4": "1 N at 1.40 Å and 2 C at 1.40 Å", "C5": "3 H at 1.09 Å and 1 C at 1.50 Å", "C6": "1 O at 1.24 Å, 1 N at 1.35 Å and 1 C at 1.50 Å", "O1, O3 and O6": "1 S at 1.45 to 1.46 Å and 2 K at 2.68 to 2.93 Å", "O2": "2 H at 0.97 and 0.99 Å (105° apart) and 1 K at 2.76 Å", "O4": "1 C at 1.39 Å, 1 S at 1.64 Å (C–O–S 116°) and 1 K at 2.76 Å", "O5": "1 C at 1.24 Å", "N": "1 H at 1.03 Å and 2 C at 1.35 and 1.40 Å (C–N–C 129°)", "H1, H2, H6, H7, H8, H9 and H10": "1 C at 1.08 to 1.09 Å", "H3": "1 O at 0.97 Å, facing 1 O at 2.45 Å (O–H···O 121°)", "H4": "1 N at 1.03 Å, facing 1 O at 1.86 Å (N–H···O 176°)", "H5": "1 O at 0.99 Å, facing 1 O at 1.66 Å (O–H···O 176°)", "S": "4 O (2 at 1.45, 1 at 1.46 and 1 at 1.64 Å)"}, "lowest_mixture_of_other_formulas": [{"formula": "H2O", "space_group": "R-3", "share_of_atoms": 0.296, "formation_energy_eV_per_atom": -1.067, "structure_is_from": "the Materials Project"}, {"formula": "C", "share_of_atoms": 0.284}, {"formula": "(NH4)2CO3·H2O", "space_group": "Pnma", "share_of_atoms": 0.21, "formation_energy_eV_per_atom": -0.855, "structure_is_from": "OQMD"}, {"formula": "K2SO4", "space_group": "Pnma", "share_of_atoms": 0.13, "formation_energy_eV_per_atom": -2.098, "structure_is_from": "the Materials Project"}, {"formula": "(NH4)2S5", "space_group": "P2_1/c", "share_of_atoms": 0.046, "formation_energy_eV_per_atom": -0.3, "structure_is_from": "the Materials Project"}, {"formula": "(NH4)2S", "space_group": "Fm-3m", "share_of_atoms": 0.034, "formation_energy_eV_per_atom": -0.377, "structure_is_from": "OQMD"}], "energy_above_that_mixture_meV_per_atom": 157}, "measured": ["Measured at 130 K: a = 6.799 Å, b = 6.986 Å, c = 12.169 Å, α = 89.06°, β = 81.38° and γ = 79.65° (Chemical Communications, 2006; COD 7100680). The relaxed volume is 4.0% smaller. In the measured cell, the relaxed fractional coordinates put every atom but H within 0.07 Å of its measured place, and every H within 0.25 Å. A measured place of H is often rough, above all where it was found with X-rays, which hardly see H and put it too near the atom that it is bonded to."], "notes_on_the_results": {"notes": ["DFT reaches this structure both by itself and after a learned potential has taken the relaxation's first steps. No distortion of lower symmetry was looked for, except any that an order of spins or orbitals brings, so the crystal may be unstable against one.", "The strongest bonds, judged by their lengths, form layers, and the shortest contact between those is O–H at 1.66 Å. Between atoms other than H it is O–O at 2.66 Å.", "No moments survive from a start with parallel spins.", "The band gap is indirect, from the zone-boundary point k = (0.5, 0, 0) to a point near k = (0.09, 0.49, −0.32). The least direct gap lies at a point near k = (−0.12, 0.46, 0.27). Here k is in the reciprocal axes of the conventional cell."]}, "run_times": {"relaxation_and_ground_state": ["The learned potential PET-MAD, first guess at the structure, which DFT may not use (54 atoms): 35 s on 4 vCPUs (AMD EPYC).", "r²SCAN+rVV10 single point, 2 runs (54 atoms, 18 k-points, spin-polarised): 14 to 16 s each on 16 vCPUs (AMD EPYC).", "r²SCAN+rVV10 relaxation, 4 runs (54 atoms): from 27 s (12 k-points, 6 steps) to 60 s (18 k-points, 16 steps) on 16 vCPUs (AMD EPYC), summing to 2.5 min.", "r²SCAN+rVV10 single point with band energies, 3 runs (54 atoms, 24 k-points): from 13 s (bands at 15 k-points) to 36 s (bands at 105 k-points) on 16 vCPUs (AMD EPYC), summing to 64 s.", "Together these used 68 vCPU-minutes."]}}